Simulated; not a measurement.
{"formula": "Zr6Ir7Al16", "space_group": "Fm-3m", "property": "shifts of the vibrations at Γ with pressure", "method": {"name": "harmonic modes at Γ, from force constants by displacements in r²SCAN, in cells with 2% less and more volume, with the shape and atoms relaxed, in the same magnetic order", "program": "The DFT code, with our own scripts for the modes and their slopes", "known_error": "In our only test on a metal, Sb, the slope was nearly twice the measured one, while in 14 insulators without moments, half of 62 measured slopes, all under 10 cm⁻¹ per GPa, were met within 0.4."}, "notes": ["A Grüneisen parameter is −d ln ν/d ln V, and a slope is that times the frequency over the bulk modulus, both at zero pressure and 0 K.", "In our tests, two codes' Grüneisen parameters differed by up to 0.15 for lines above 170 cm⁻¹, and mostly by up to 0.4 for those from 90 to 150, and none under 90 was compared. For a line near 90 cm⁻¹ that pressure softens fast, they were −5.9 and −4.4.", "In our tests on 20 non-magnetic metals in r²SCAN, 1.5 times the k-points along each axis changed the highest line's Grüneisen parameter by 3% or less in 18, and by 10 and 14% in the other two.", "The magnetic order lowers the symmetry, and so splits some lines. Their means are given.", "The k-points can move a metal's low modes far: in our tests a denser mesh raised one by half in one metal, and made a large imaginary one real in another.", "The values leave out spin–orbit coupling."], "caution": "Some of these results are doubtful; see the notes after them.", "values": {"highest_mode_slope_cm-1_per_GPa": 3.9, "highest_mode_gruneisen_parameter": 1.64, "least_gruneisen_parameter_of_modes_from_50_cm-1": 1.18, "modes": [{"frequency_cm-1": 79, "symmetry": "T2u", "allowed_in": "neither Raman nor infrared", "gruneisen_parameter": 2.3, "slope_cm-1_per_GPa": 1.1, "kinetic_energy_and_motion": "Ir 89%"}, {"frequency_cm-1": 85, "symmetry": "Eg", "allowed_in": "Raman", "gruneisen_parameter": 2.2, "slope_cm-1_per_GPa": 1.1, "kinetic_energy_and_motion": "Zr 97%"}, {"frequency_cm-1": 93, "symmetry": "T1u", "allowed_in": "infrared", "gruneisen_parameter": 1.9, "slope_cm-1_per_GPa": 1.1, "kinetic_energy_and_motion": "Ir 80%, Zr 16%"}, {"frequency_cm-1": 97, "symmetry": "T2u", "allowed_in": "neither Raman nor infrared", "gruneisen_parameter": 2.1, "slope_cm-1_per_GPa": 1.2, "kinetic_energy_and_motion": "Ir 91%"}, {"frequency_cm-1": 115, "symmetry": "T1u", "allowed_in": "infrared", "gruneisen_parameter": 1.9, "slope_cm-1_per_GPa": 1.3, "kinetic_energy_and_motion": "Zr 56%, Ir 41%"}, {"frequency_cm-1": 116, "symmetry": "Eu", "allowed_in": "neither Raman nor infrared", "gruneisen_parameter": 1.8, "slope_cm-1_per_GPa": 1.2, "kinetic_energy_and_motion": "Ir 93%"}, {"frequency_cm-1": 136, "symmetry": "T1u", "allowed_in": "infrared", "gruneisen_parameter": 2.0, "slope_cm-1_per_GPa": 1.6, "kinetic_energy_and_motion": "Ir 78%, Zr 19%"}, {"frequency_cm-1": 140, "symmetry": "T1u", "allowed_in": "infrared", "gruneisen_parameter": 1.9, "slope_cm-1_per_GPa": 1.6, "kinetic_energy_and_motion": "Ir 93%"}, {"frequency_cm-1": 141, "symmetry": "T2g", "allowed_in": "Raman", "gruneisen_parameter": 1.6, "slope_cm-1_per_GPa": 1.4, "kinetic_energy_and_motion": "Zr 78%, Al 22%"}, {"frequency_cm-1": 154, "symmetry": "A1g", "allowed_in": "Raman", "gruneisen_parameter": 1.6, "slope_cm-1_per_GPa": 1.5, "kinetic_energy_and_motion": "Zr 99%"}, {"frequency_cm-1": 158, "symmetry": "A2u", "allowed_in": "neither Raman nor infrared", "gruneisen_parameter": 2.2, "slope_cm-1_per_GPa": 2.0, "kinetic_energy_and_motion": "Ir 97%"}, {"frequency_cm-1": 158, "symmetry": "T1u", "allowed_in": "infrared", "gruneisen_parameter": 1.6, "slope_cm-1_per_GPa": 1.5, "kinetic_energy_and_motion": "Zr 60%, Ir 31%"}, {"frequency_cm-1": 172, "symmetry": "T2u", "allowed_in": "neither Raman nor infrared", "gruneisen_parameter": 1.54, "slope_cm-1_per_GPa": 1.6, "kinetic_energy_and_motion": "Zr 82%"}, {"frequency_cm-1": 172, "symmetry": "T1g", "allowed_in": "neither Raman nor infrared", "gruneisen_parameter": 1.49, "slope_cm-1_per_GPa": 1.5, "kinetic_energy_and_motion": "Zr 95%"}, {"frequency_cm-1": 208, "symmetry": "A2u", "allowed_in": "neither Raman nor infrared", "gruneisen_parameter": 1.49, "slope_cm-1_per_GPa": 1.8, "kinetic_energy_and_motion": "Al 97%"}, {"frequency_cm-1": 217, "symmetry": "Eu", "allowed_in": "neither Raman nor infrared", "gruneisen_parameter": 1.97, "slope_cm-1_per_GPa": 2.5, "kinetic_energy_and_motion": "Al 100%"}, {"frequency_cm-1": 226, "symmetry": "T1g", "allowed_in": "neither Raman nor infrared", "gruneisen_parameter": 1.99, "slope_cm-1_per_GPa": 2.6, "kinetic_energy_and_motion": "Al 99%"}, {"frequency_cm-1": 246, "symmetry": "T1u", "allowed_in": "infrared", "gruneisen_parameter": 1.9, "slope_cm-1_per_GPa": 2.8, "kinetic_energy_and_motion": "Al 82%"}, {"frequency_cm-1": 253, "symmetry": "T2g", "allowed_in": "Raman", "gruneisen_parameter": 1.92, "slope_cm-1_per_GPa": 2.9, "kinetic_energy_and_motion": "Al 90%"}, {"frequency_cm-1": 254, "symmetry": "A1g", "allowed_in": "Raman", "gruneisen_parameter": 1.53, "slope_cm-1_per_GPa": 2.3, "kinetic_energy_and_motion": "Al 99%"}, {"frequency_cm-1": 264, "symmetry": "T2u", "allowed_in": "neither Raman nor infrared", "gruneisen_parameter": 2.0, "slope_cm-1_per_GPa": 3.1, "kinetic_energy_and_motion": "Al 94%"}, {"frequency_cm-1": 271, "symmetry": "T1u", "allowed_in": "infrared", "gruneisen_parameter": 1.21, "slope_cm-1_per_GPa": 1.9, "kinetic_energy_and_motion": "Al 90%"}, {"frequency_cm-1": 273, "symmetry": "Eg", "allowed_in": "Raman", "gruneisen_parameter": 1.9, "slope_cm-1_per_GPa": 3.1, "kinetic_energy_and_motion": "Al 97%"}, {"frequency_cm-1": 290, "symmetry": "T2g", "allowed_in": "Raman", "gruneisen_parameter": 1.18, "slope_cm-1_per_GPa": 2.0, "kinetic_energy_and_motion": "Al 95%"}, {"frequency_cm-1": 300, "symmetry": "T2g", "allowed_in": "Raman", "gruneisen_parameter": 1.85, "slope_cm-1_per_GPa": 3.3, "kinetic_energy_and_motion": "Al 94%"}, {"frequency_cm-1": 304, "symmetry": "T1u", "allowed_in": "infrared", "gruneisen_parameter": 1.96, "slope_cm-1_per_GPa": 3.5, "kinetic_energy_and_motion": "Al 93%"}, {"frequency_cm-1": 315, "symmetry": "A2u", "allowed_in": "neither Raman nor infrared", "gruneisen_parameter": 1.85, "slope_cm-1_per_GPa": 3.5, "kinetic_energy_and_motion": "Al 100%"}, {"frequency_cm-1": 368, "symmetry": "T1g", "allowed_in": "neither Raman nor infrared", "gruneisen_parameter": 1.57, "slope_cm-1_per_GPa": 3.4, "kinetic_energy_and_motion": "Al 96%"}, {"frequency_cm-1": 377, "symmetry": "Eu", "allowed_in": "neither Raman nor infrared", "gruneisen_parameter": 1.8, "slope_cm-1_per_GPa": 4.0, "kinetic_energy_and_motion": "Al 94%"}, {"frequency_cm-1": 378, "symmetry": "T2u", "allowed_in": "neither Raman nor infrared", "gruneisen_parameter": 1.62, "slope_cm-1_per_GPa": 3.6, "kinetic_energy_and_motion": "Al 90%"}, {"frequency_cm-1": 380, "symmetry": "A1g", "allowed_in": "Raman", "gruneisen_parameter": 1.71, "slope_cm-1_per_GPa": 3.8, "kinetic_energy_and_motion": "Al 100%"}, {"frequency_cm-1": 394, "symmetry": "Eg", "allowed_in": "Raman", "gruneisen_parameter": 1.61, "slope_cm-1_per_GPa": 3.8, "kinetic_energy_and_motion": "Al 100%"}, {"frequency_cm-1": 396, "symmetry": "T1u", "allowed_in": "infrared", "gruneisen_parameter": 1.78, "slope_cm-1_per_GPa": 4.2, "kinetic_energy_and_motion": "Al 96%"}, {"frequency_cm-1": 402, "symmetry": "T2g", "allowed_in": "Raman", "gruneisen_parameter": 1.64, "slope_cm-1_per_GPa": 3.9, "kinetic_energy_and_motion": "Al 99%"}], "bulk_modulus_GPa": 169}, "structure": {"cell": {"a": 12.288}, "sites": [["Zr", "24e", 0.3107, 0, 0], ["Ir", "4a", 0, 0, 0], ["Ir", "24d", 0, 0.25, 0.25], ["Al", "32f", 0.1198, 0.1198, 0.1198], ["Al", "32f", 0.3364, 0.3364, 0.3364]], "relaxed_in": "r²SCAN", "starting_structure": "a calculated one from the Materials Project"}, "ground_state": {"method": "r²SCAN", "program": "dft", "energy_above_hull_meV_per_atom": 0, "magnetic_order": "antiferromagnetic", "kind_of_order_is_decided_in_this_method": false}, "notes_on_the_results": {"notes": ["If it's really a metal, free electrons largely hide the infrared lines.", "A separate calculation of its harmonic spectrum, by frozen waves, found no imaginary mode at its own wavevectors.", "The remaining notes are on the crystal's structure and ground state.", "The magnetic order is undecided, since the lowest states are too close to rank with confidence. DFT often gives a metal weak moments that the real one lacks, so this one's may not be real."]}, "run_times": {"this_property": ["r²SCAN relaxation in a fixed cell, 5 runs (58 atoms, 96 k-points, spin-polarised): from 2.1 min (2 steps) to 3.6 min (4 steps) on 16 vCPUs (AMD EPYC), summing to 15 min.", "r²SCAN finite-difference Γ-point phonons with their ground state, 3 runs (58 atoms, 96 k-points, spin-polarised): 3.4 to 4.1 h each on 16 vCPUs (AMD EPYC), summing to 11 h.", "Together these used 182 vCPU-hours."]}}